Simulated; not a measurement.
{"material": "amorphous SiO₂/largely crystalline HfO₂ with an oxide layer of 75% Ta and 25% Gd", "family": "dipole layers between amorphous silica and largely crystalline hafnia", "design": {"dopant": "Gd", "codopant": "Ta", "share": 75}, "added_cations_1e14_per_cm2": {"Gd": 1.81, "Ta": 5.44}, "method": "Learned potentials made this structure. NEP89 quenched the two films, and PET-MAD relaxed them, and then, with every mass set to 25 u, melted the middle of the stack at 5000 K, held it at 3200 K for 4.5 ps, cooled it to 1400 K in 9 ps and then to 100 K, and relaxed it. r²SCAN in VASP at 420 eV (PAW, Γ point, dipole correction) then relaxed it for up to 12 steps, towards 0.12 eV/Å. Atoms tagged 0 stayed where the potentials put them, and those tagged 2 moved as one body. A threshold shift is the vacuum step of a blank, which is the same stack with a layer of HfO₂, less this stack's. The learned potential is poor for open 4f shells, so it melted Y in place of Gd, and only the DFT relaxation tells the two apart. There Gd is trivalent, with its 4f electrons held in the core, so their levels are left out of the gap. Our DFT code has no PAW file of Eu, Gd or Yb with 4f in the core, so VASP calculated these cells. The undoped ones are our DFT code's.", "check_against_measurements": "This method missed its check: for six elements, differences between mean shifts were 0.32 V off, where 0.25 was allowed and predicting no change gives 0.44. That supports a large change's direction, and not its size. The other quantities are unchecked. Measured with Gd alone, in other stacks: about −0.35 V from a cap of unknown dose, though +0.11 V without the gate's silicon overlayer (Caraveo-Frescas et al., Applied Physics Letters, 2012).", "limits": "There is no silicon channel, gate metal or fixed charge, and the layer was put at the interface by hand. The potentials have no explicit long-range electrostatics. PET-MAD's energies favour large dipoles more than r²SCAN's do, so it probably exaggerates differences between layers. The slab's free faces can set its gap. The melt's height is fixed by an assumed volume for each oxide, which the added thickness mostly repeats.", "note": "This is one small glass. Its step scatters from glass to glass by 0.6 to 1.2 V, depending on the layer, so only the mean of many is a prediction. A state's shares are of its weight inside VASP's PAW spheres, and another division would give other shares.", "zero_of_the_shifts": "The blank only adds HfO₂ to HfO₂, which should shift nothing, yet its vacuum step lies 0.26 ± 0.05 V from that of the stack with no layer, for an unknown cause. So the zero of these shifts is unsure by about that much, and those from the blank were mostly more negative than the measured ones. This layer's mean shift is negative from the blank and positive from the stack with no layer, so the calculation doesn't show which way it moves a threshold.", "threshold_shift_of_all_cells_V": {"mean": -0.2, "standard_error": 0.069, "cells": 125, "mean_from_the_stack_with_no_layer": 0.067}, "r2SCAN": {"vacuum_step_hafnia_less_silica_eV": -2.857, "slab_gap_eV": 3.379, "highest_filled_state_shares": {"O": 0.95, "Si": 0.01, "Hf": 0.01, "Ta": 0.0, "Gd": 0.03}, "lowest_empty_state_shares": {"O": 0.14, "Si": 0.0, "Hf": 0.85, "Ta": 0.01, "Gd": 0.0}, "threshold_shift_V": 1.18, "largest_force_left_eV_per_angstrom": 0.105, "dopants": {"Gd": {"effective_coordination_number": 5.42, "oxygen_bond_angstrom": 2.27, "share_of_its_oxygens_on_Si": 0.18, "share_of_its_oxygens_on_Hf": 0.64}, "Ta": {"effective_coordination_number": 4.77, "oxygen_bond_angstrom": 1.92, "share_of_its_oxygens_on_Si": 0.24, "share_of_its_oxygens_on_Hf": 0.52}}, "Si_O_Si_bridges": 44, "oxygens_on_one_Si": 8, "O_O_bonds": 0}, "structure_from_the_learned_potentials": {"cell_angstrom": [10.5, 10.5, 30.0], "elements": "O O O O Si O O Si Si Si O O Si O O O O Si Si O O O O O Si Si O Si O O O O O Si Si Si O Si Si Si Si O O O O O O Si O O O O O O O O O O Si Si Si O O Si O O Si O O O Si O O O Hf O O Hf O O O Hf O O Hf O Hf Hf O O O O Hf Hf Hf O O O Hf Hf O O O O O O O Hf Hf Hf Hf O O Hf Hf O O O O Hf O O Hf Hf O Hf O Hf O O O Hf O O O O O O Hf O O O O O O Ta Ta O O O O O O Gd O O O O O Ta Ta Ta O Gd O O O O O Ta", "tags": "01001011111001110110111010011010100000000111001001101010000100000110111021211212122221222112111221122222221111111222111112112112121212122222121111111111111111111111111111", "positions_angstrom": [[6.782, 2.084, 7.566], [0.219, 8.768, 15.285], [2.41, 1.189, 8.364], [6.141, 0.869, 5.327], [0.872, 7.103, 11.486], [6.708, 7.78, 6.595], [5.182, 7.547, 12.069], [10.408, 0.575, 11.591], [10.265, 4.989, 9.84], [3.796, 9.917, 14.732], [2.332, 2.999, 11.907], [4.824, 8.987, 5.448], [7.979, 6.825, 7.013], [4.903, 2.252, 12.015], [4.53, 6.187, 9.995], [10.214, 7.956, 10.539], [10.348, 5.186, 8.248], [2.494, 0.283, 9.752], [8.753, 7.372, 9.944], [9.706, 1.882, 7.969], [1.318, 0.528, 10.811], [4.043, 9.883, 19.083], [8.868, 5.757, 10.272], [5.014, 4.557, 7.764], [5.248, 0.863, 11.171], [10.426, 5.354, 6.633], [1.465, 5.712, 6.181], [0.706, 3.261, 11.89], [2.287, 9.255, 9.276], [2.702, 5.34, 8.459], [0.022, 3.482, 10.389], [10.083, 3.88, 6.076], [0.006, 1.912, 12.485], [9.359, 0.531, 8.803], [7.016, 2.098, 5.954], [4.957, 0.007, 6.055], [5.346, 5.989, 5.505], [6.513, 0.741, 8.423], [1.21, 9.049, 8.087], [5.143, 7.518, 6.115], [9.977, 2.309, 6.422], [7.402, 8.079, 10.542], [10.04, 9.856, 12.599], [4.085, 2.994, 15.224], [9.336, 6.486, 6.138], [7.905, 10.429, 8.442], [3.86, 0.363, 10.548], [2.366, 6.455, 7.332], [0.948, 1.643, 6.088], [5.989, 10.066, 11.865], [6.168, 1.25, 9.903], [7.331, 5.355, 7.202], [7.624, 8.201, 13.01], [8.602, 1.874, 5.614], [4.038, 3.589, 9.995], [1.222, 7.476, 7.877], [6.362, 3.542, 5.553], [3.753, 7.246, 6.978], [2.174, 0.802, 6.768], [4.015, 6.538, 11.517], [5.979, 4.816, 6.483], [10.334, 9.829, 8.362], [5.356, 10.391, 7.652], [4.13, 4.898, 9.08], [1.809, 9.721, 6.739], [2.536, 7.3, 11.673], [3.848, 3.47, 11.609], [3.577, 0.885, 5.947], [9.318, 0.727, 10.403], [4.034, 5.009, 12.216], [6.513, 8.493, 11.86], [8.545, 7.534, 8.333], [7.63, 5.674, 22.847], [9.381, 7.074, 21.086], [2.378, 6.793, 23.144], [1.005, 4.378, 19.104], [0.572, 7.083, 19.039], [9.38, 1.542, 23.145], [9.392, 1.789, 21.131], [7.628, 8.2, 22.655], [9.105, 4.066, 20.034], [4.128, 4.21, 24.244], [4.12, 2.953, 22.66], [5.879, 8.166, 24.606], [2.378, 1.545, 23.145], [5.771, 7.038, 21.003], [5.881, 6.792, 23.138], [4.128, 9.459, 24.242], [2.381, 5.359, 24.673], [6.135, 9.538, 20.291], [7.594, 1.282, 19.142], [0.626, 8.2, 22.657], [2.505, 1.857, 15.281], [9.455, 0.352, 18.294], [4.259, 3.162, 20.562], [5.882, 5.358, 24.667], [0.627, 2.951, 22.662], [3.088, 10.461, 16.224], [2.385, 0.723, 18.966], [5.88, 1.542, 23.143], [9.38, 2.915, 24.615], [2.376, 8.167, 24.613], [5.879, 0.106, 24.67], [2.38, 0.108, 24.671], [4.128, 0.428, 22.851], [7.628, 2.95, 22.659], [2.438, 7.169, 20.878], [7.786, 8.33, 20.575], [7.679, 2.756, 20.558], [2.334, 6.028, 18.78], [4.147, 8.319, 20.447], [0.497, 1.695, 19.135], [0.959, 10.048, 17.77], [0.629, 9.455, 24.242], [7.63, 9.455, 24.24], [9.38, 0.105, 24.672], [3.564, 4.818, 19.918], [9.396, 9.499, 20.044], [6.182, 4.189, 20.322], [0.435, 3.054, 20.553], [1.949, 9.792, 20.395], [7.63, 0.425, 22.853], [0.481, 3.162, 17.245], [5.889, 5.802, 19.138], [9.378, 8.164, 24.61], [0.583, 8.364, 20.553], [2.612, 5.025, 16.956], [7.631, 4.208, 24.24], [5.844, 1.701, 21.007], [9.378, 5.358, 24.669], [9.518, 1.87, 17.06], [0.63, 4.207, 24.246], [7.528, 7.032, 19.158], [5.878, 2.918, 24.611], [4.292, 7.05, 18.873], [0.63, 0.424, 22.852], [0.631, 5.672, 22.853], [2.378, 2.917, 24.617], [9.381, 6.791, 23.14], [4.12, 8.202, 22.657], [8.0, 4.577, 14.749], [4.128, 5.676, 22.852], [2.245, 2.075, 17.299], [8.267, 9.584, 17.446], [5.951, 0.261, 17.308], [7.235, 5.968, 15.664], [6.927, 9.597, 16.024], [8.815, 6.993, 15.035], [6.566, 7.83, 16.172], [3.113, 0.573, 13.833], [0.361, 4.48, 12.815], [5.385, 9.91, 14.818], [5.162, 4.326, 17.798], [10.108, 5.119, 14.602], [0.971, 5.771, 10.585], [7.382, 5.424, 17.433], [2.98, 8.521, 14.778], [4.276, 1.851, 19.001], [10.134, 4.932, 16.847], [5.707, 0.53, 19.113], [1.755, 8.914, 16.3], [9.346, 8.566, 13.839], [2.402, 2.112, 20.842], [9.36, 5.778, 18.686], [8.307, 9.915, 14.804], [0.96, 3.096, 15.261], [0.13, 7.199, 12.961], [2.257, 7.501, 17.275], [5.334, 5.687, 15.278], [4.246, 4.528, 16.256]]}, "structure_after_r2SCAN": {"cell_angstrom": [10.5, 10.5, 30.0], "elements": "O O O O Si O O Si Si Si O O Si O O O O Si Si O O O O O Si Si O Si O O O O O Si Si Si O Si Si Si Si O O O O O O Si O O O O O O O O O O Si Si Si O O Si O O Si O O O Si O O O Hf O O Hf O O O Hf O O Hf O Hf Hf O O O O Hf Hf Hf O O O Hf Hf O O O O O O O Hf Hf Hf Hf O O Hf Hf O O O O Hf O O Hf Hf O Hf O Hf O O O Hf O O O O O O Hf O O O O O O Ta Ta O O O O O O Gd O O O O O Ta Ta Ta O Gd O O O O O Ta", "tags": "01001011111001110110111010011010100000000111001001101010000100000110111021211212122221222112111221122222221111111222111112112112121212122222121111111111111111111111111111", "positions_angstrom": [[6.782, 2.084, 7.566], [0.292, 9.226, 15.312], [2.41, 1.189, 8.364], [6.141, 0.869, 5.327], [0.882, 7.184, 11.526], [6.708, 7.78, 6.595], [5.238, 7.579, 12.063], [10.444, 0.722, 11.558], [10.277, 5.054, 9.843], [3.875, 10.572, 14.911], [2.319, 3.169, 11.984], [4.824, 8.987, 5.448], [7.979, 6.825, 7.013], [4.901, 2.29, 12.009], [4.521, 6.203, 9.992], [10.215, 8.012, 10.571], [10.348, 5.186, 8.248], [2.509, 0.306, 9.75], [8.766, 7.421, 9.949], [9.706, 1.882, 7.969], [1.355, 0.659, 10.803], [4.06, 10.619, 19.444], [8.882, 5.811, 10.291], [5.014, 4.557, 7.764], [5.252, 0.9, 11.174], [10.426, 5.354, 6.633], [1.465, 5.712, 6.181], [0.691, 3.391, 11.928], [2.258, 9.272, 9.308], [2.702, 5.34, 8.459], [0.048, 3.56, 10.412], [10.083, 3.88, 6.076], [0.012, 2.022, 12.501], [9.359, 0.531, 8.803], [7.016, 2.098, 5.954], [4.957, 0.007, 6.055], [5.346, 5.989, 5.505], [6.513, 0.741, 8.423], [1.21, 9.049, 8.087], [5.143, 7.518, 6.115], [9.977, 2.309, 6.422], [7.445, 8.142, 10.588], [10.105, 9.997, 12.561], [4.157, 3.67, 15.371], [9.336, 6.486, 6.138], [7.905, 10.429, 8.442], [3.869, 0.368, 10.562], [2.366, 6.455, 7.332], [0.948, 1.643, 6.088], [5.99, 10.117, 11.903], [6.168, 1.258, 9.901], [7.331, 5.355, 7.202], [7.655, 8.349, 13.088], [8.602, 1.874, 5.614], [4.015, 3.608, 10.018], [1.222, 7.476, 7.877], [6.362, 3.542, 5.553], [3.753, 7.246, 6.978], [2.174, 0.802, 6.768], [4.052, 6.578, 11.522], [5.979, 4.816, 6.483], [10.334, 9.829, 8.362], [5.356, 10.391, 7.652], [4.13, 4.898, 9.08], [1.809, 9.721, 6.739], [2.563, 7.322, 11.733], [3.857, 3.526, 11.635], [3.577, 0.885, 5.947], [9.331, 0.792, 10.394], [4.101, 5.06, 12.239], [6.549, 8.559, 11.895], [8.545, 7.534, 8.333], [7.747, 6.467, 22.995], [9.48, 7.817, 21.251], [2.495, 7.586, 23.291], [1.11, 5.126, 19.264], [0.697, 7.792, 19.214], [9.497, 2.334, 23.293], [9.509, 2.528, 21.284], [7.745, 8.993, 22.803], [9.214, 4.762, 20.168], [4.245, 5.002, 24.391], [4.237, 3.746, 22.808], [5.995, 8.959, 24.754], [2.495, 2.337, 23.293], [5.933, 7.741, 21.173], [5.997, 7.585, 23.286], [4.244, 10.251, 24.389], [2.498, 6.152, 24.821], [6.25, 10.225, 20.453], [7.674, 2.008, 19.286], [0.742, 8.992, 22.805], [2.606, 2.507, 15.451], [9.568, 1.093, 18.409], [4.361, 3.881, 20.691], [5.998, 6.15, 24.815], [0.743, 3.743, 22.81], [3.153, 11.117, 16.391], [2.455, 1.433, 19.065], [5.996, 2.335, 23.291], [9.496, 3.707, 24.763], [2.493, 8.959, 24.761], [5.995, 0.899, 24.818], [2.496, 0.901, 24.819], [4.245, 1.22, 22.999], [7.745, 3.743, 22.807], [2.558, 8.011, 21.035], [7.878, 9.004, 20.71], [7.79, 3.471, 20.7], [2.443, 6.764, 18.92], [4.352, 8.972, 20.608], [0.602, 2.474, 19.24], [0.996, 10.806, 17.792], [0.745, 10.248, 24.39], [7.746, 10.247, 24.388], [9.496, 0.898, 24.82], [3.675, 5.558, 20.085], [9.416, 10.17, 20.105], [6.293, 4.882, 20.422], [0.548, 3.782, 20.69], [1.705, 10.691, 20.43], [7.746, 1.218, 23.001], [0.603, 3.871, 17.41], [6.0, 6.469, 19.231], [9.495, 8.956, 24.757], [0.642, 9.102, 20.694], [2.641, 5.759, 17.108], [7.747, 5.001, 24.388], [5.952, 2.446, 21.185], [9.495, 6.15, 24.817], [9.604, 2.633, 17.217], [0.746, 4.999, 24.394], [7.61, 7.73, 19.278], [5.994, 3.71, 24.759], [4.435, 7.755, 19.02], [0.746, 1.216, 23.0], [0.748, 6.465, 23.001], [2.494, 3.71, 24.765], [9.498, 7.584, 23.288], [4.237, 8.995, 22.805], [7.967, 5.056, 14.909], [4.245, 6.469, 23.0], [2.378, 2.794, 17.452], [8.465, 10.385, 17.416], [6.026, 0.747, 17.538], [7.306, 6.506, 15.797], [7.042, 10.187, 16.11], [8.918, 7.434, 15.214], [6.719, 8.438, 16.372], [3.189, 1.231, 14.02], [0.247, 4.588, 12.845], [5.466, 10.569, 14.991], [5.193, 5.03, 17.936], [10.143, 5.491, 14.614], [0.972, 5.854, 10.609], [7.439, 6.032, 17.603], [3.052, 9.184, 14.917], [4.388, 2.566, 19.144], [10.214, 5.574, 16.951], [5.802, 1.224, 19.286], [1.77, 9.563, 16.389], [9.383, 8.868, 13.885], [2.508, 2.878, 21.006], [9.47, 6.478, 18.784], [8.335, 10.262, 14.741], [1.064, 3.73, 15.419], [0.154, 7.362, 13.028], [2.366, 8.257, 17.467], [5.377, 6.376, 15.422], [4.272, 5.221, 16.388]]}, "run_times": ["melt and quench of 2 cells with the learned potential PET-MAD, 64 runs (170 atoms): 2,797 to 6,468 s each on 4 vCPUs (AMD EPYC, Intel Xeon).", "r²SCAN relaxation in VASP, 127 runs (170 atoms): 1,144 to 11,300 s each on 16 vCPUs (AMD EPYC, Intel Xeon).", "HSE06 single point in VASP, 4 runs (170 atoms): 1,618 to 2,633 s each on 16 vCPUs (AMD EPYC)."]}